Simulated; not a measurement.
{"formula": "Zr2Ge", "space_group": "P-62m", "property": "pair of antisites", "of": {"defect": "Ge and Zr on each other's sites", "charge": 0}, "method": {"name": "r²SCAN supercell, relaxed in a fixed cell", "program": "dft", "known_error": "It wasn't checked against measurement; in our tests larger cells changed it by up to 0.52 eV, and may change it by more where the two atoms aren't neighbours or leave their sites."}, "notes": ["Two nearby atoms of unlike elements, from among Ge and Zr, were exchanged in a supercell of 54 atoms that repeats every 10.7 Å, and all atoms were relaxed in the fixed cell.", "An element's sites are numbered in the order in which the structure lists them."], "caution": "The crystal's structure or ground state is in some doubt; see the notes after the results.", "values": {"energy_to_exchange_two_nearby_atoms_eV": 3.89}, "structure": {"cell": {"a": 7.446, "c": 3.814}, "sites": [["Zr", "3f", 0.4048, 0, 0], ["Zr", "3g", 0.7433, 0, 0.5], ["Ge", "1a", 0, 0, 0], ["Ge", "2d", "1/3", "2/3", 0.5]], "relaxed_in": "r²SCAN", "starting_structure": "a calculated one from the Alexandria database"}, "ground_state": {"method": "r²SCAN", "program": "dft", "energy_above_hull_meV_per_atom": 28, "magnetic_order": "none"}, "notes_on_the_results": {"notes": ["The cheapest pair is Ge2–Zr1 (2.96 Å), whose exchange takes 3.89 eV.", "The mean distance to the atoms that were nearest to each site goes from 2.91 to 3.20 Å with Zr on Ge2's site (8 Zr and 1 Ge, which end at 2.71 to 3.88 Å) and from 3.11 to 3.20 Å with Ge on Zr1's site (7 Zr and 4 Ge, which end at 2.53 to 4.18 Å). Those atoms are each site's nearest before the swap, and needn't be so afterwards. The distances that shorten by 0.4 Å or more, to under 3.6 Å, are 1 Ge–Zr from 3.81 to 2.95 Å, 1 Ge–Zr from 3.92 to 3.01 Å, 2 Ge–Ge from 2.96 to 2.54 Å and 1 Ge–Zr from 3.92 to 3.12 Å. In all, 1 Ge and 1 Zr move by 1.1 Å.", "A learned potential (PET-OMat) gave DFT its first guesses, and found no other low minimum by pushing the atoms around this pair, leaving aside any in which it goes back. Also relaxed: Ge2–Zr2 (2.81 Å), 0.24 eV higher; Ge1–Zr2 (2.70 Å), 0.56 eV higher. That comparison is only on the relaxation's coarser k-points. A further pair was relaxed only with that potential, which puts Ge1–Zr1 (3.01 Å) higher, though it can misrank them.", "The remaining notes are on the crystal's structure and ground state.", "The crystal lies 28 meV per atom above another structure of this formula, one built by analogy with a form of Hf₂Ge, in space group I4/mcm."]}, "run_times": {"this_property": ["The learned potential PET-OMat, relaxations of a supercell with an antisite pair (54 atoms, 4 defect positions): 33 s on 16 vCPUs (AMD EPYC).", "r²SCAN relaxation in a fixed cell, 4 runs (54 atoms, 3×3×3 k-mesh): from 58 s to 2.1 min (both of those: 6 steps) on 16 vCPUs (AMD EPYC), summing to 6.1 min.", "r²SCAN single point, 8 runs: from 39 s (9 atoms, 1,050 k-points) to 5.0 min (54 atoms, 175 k-points) on 16 vCPUs (AMD EPYC), summing to 21 min.", "r²SCAN single point (9 atoms, 162 k-points): 18 s on 4 vCPUs (Intel Xeon).", "Together these used 7.3 vCPU-hours.", "Its runs, timed or not, include those on the perfect crystal."]}}